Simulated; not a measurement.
{"material": "amorphous Nd₂Zn₂O₅ on Si", "family": "amorphous insulators on silicon, germanium and other cubic channels", "design": {"channel": "Si", "host": "Nd", "guest": "Zn", "share": 0.5, "nitrogen": 0}, "what": "one periodic stack of amorphous Nd₂Zn₂O₅ and Si(001), with two interfaces", "formula": "Nd26Zn26O81Si88", "method": "A stack is periodic, with two abrupt interfaces on Si(001), and has no native oxide, interlayer, hydrogen or fixed charge. The insulator has just enough extra anions to take the electrons of the faces' cut bonds. The insulator was melted and quenched between the faces by the learned potential PET-MAD, with every mass set to 25 u, under restraints that keep the channel whole, its back bonds free of anions, the anions apart and the film unpolarised. Then r²SCAN relaxed it for up to about eight steps at one k-point, with the channel's inner planes held, and lined up the two sides by the potentials at their atoms. The insulator's edges are medians over 6 cells of the glass alone, which PET-MAD quenched and r²SCAN relaxed. They are from PBE0 with 1/ε∞ of exact exchange, in one snapshot of PET-MAD's zero-point and 300 K vibrations. The channel's edges are HSE06's at r²SCAN's lattice, with the valence edge raised as spin–orbit coupling raises r²SCAN's. The code is our DFT code, but for the channel's lattice and spin–orbit shift and the glass's ε∞, which are VASP's.", "check_against_measurements": {"summary": "This method failed its check, against internal photoemission from one group on 12 channels and photoemission from seven groups on silicon. Between channels, a change in the insulator's conduction edge over the channel's valence edge was 0.68 eV off (root mean square), where 0.5 was allowed and predicting no change gives 0.70. A change of insulator was 0.69 eV off for electrons, against 0.64, and 0.87 for holes, against 0.92. Without silica, both were about twice as far off as predicting no change. Against internal photoemission, the conduction edges of insulators other than silica lay 0.5 eV too low on silicon, on average, and 0.5 eV too high on germanium. Barriers for holes were 0.7 eV too high on average, and Al₂O₃'s and HfO₂'s on silicon 0.9 to 2.3 eV too high. Nine of the alloy channels weren't compared, SiGe among them. The channel's gap, which the barrier for electrons subtracts, is unchecked, as are the density, the permittivity and the bonds.", "properties": {}}, "known_limit": "Where our DFT code holds a lanthanide's 4f shell in the core, it uses pslibrary's PAW files with an added f projector. That projector was set by agreement with VASP, so a repeat in VASP isn't wholly independent.", "caveats": ["The potential feels no long-range field, and it sets where the ions near the interface end up, and so the interface's dipole. Melting eight pairs again in r²SCAN moved their mean barriers by up to 0.7 eV, and the standard errors leave that out.", "A stack has a gap if r²SCAN gives it over 0.3 eV at its one k-point. The others are averaged in, and the mean is unsound if they are the majority.", "The learned potential treated Nd as La. DFT has Nd with its 4f shell in the core, so the edges leave out any 4f levels.", "By our own rule, a cell is partly crystallised if its cations' strongest Bragg peak is over half a perfect crystal's. Glassy ones have 0.15 to 0.4 of it, and some lie between.", "The hybrid's gaps of these glasses can miss those of real films by about 2 eV either way. Silica's is 9.9 eV against a measured 8.9 (Afanas'ev and Stesmans, 2000)."], "this_stack": {"electron_barrier_ev": 0.118, "hole_barrier_ev": 3.085, "r2scan_gap_at_one_k_point_ev": 0.165}, "mean_of_all_stacks": {"electron_barrier_ev": 0.673, "hole_barrier_ev": 2.53, "percent_with_a_gap": 70.0}, "partly_crystallised": false, "strongest_bragg_peak_of_the_cations": 0.244, "mean_atom_of_the_channel_faces": {"bonds_to_insulator_anions": 2.062, "bonds_to_insulator_cations": 0.062, "bonds_along_the_face": 0.0, "share_with_under_four_bonds": 0.0}, "largest_force_left_ev_angstrom": 0.154, "quench_ps": 14.4, "structure_from_learned_potential": {"lattice_angstrom": [[10.88, 0.0, 0.0], [0.0, 10.88, 0.0], [0.0, 0.0, 32.491]], "sites_fractional": [["Si", 0.9825, 0.9704, 0.414], ["Si", 0.2758, 0.2662, 0.4183], ["Si", 0.9778, 0.4868, 0.4162], ["Si", 0.298, 0.7705, 0.4458], ["Si", 0.4731, 0.9922, 0.4224], ["Si", 0.7655, 0.2729, 0.4204], ["Si", 0.4847, 0.481, 0.4183], ["Si", 0.7744, 0.7647, 0.4175], ["Si", 0.1241, 0.3721, 0.3795], ["Si", 0.3762, 0.1253, 0.3751], ["Si", 0.1306, 0.8632, 0.3761], ["Si", 0.3678, 0.6393, 0.3857], ["Si", 0.6247, 0.3742, 0.3761], ["Si", 0.8719, 0.1255, 0.3789], ["Si", 0.6189, 0.8755, 0.3816], ["Si", 0.8772, 0.6281, 0.3732], ["Si", 0.0002, 0.2474, 0.336], ["Si", 0.2459, 0.9981, 0.3351], ["Si", 0.004, 0.7523, 0.3331], ["Si", 0.2493, 0.5061, 0.3388], ["Si", 0.5014, 0.2497, 0.334], ["Si", 0.7448, 0.0003, 0.3369], ["Si", 0.4973, 0.7492, 0.3381], ["Si", 0.7479, 0.5008, 0.3342], ["Si", 0.125, 0.125, 0.293], ["Si", 0.375, 0.375, 0.293], ["Si", 0.125, 0.625, 0.293], ["Si", 0.375, 0.875, 0.293], ["Si", 0.625, 0.125, 0.293], ["Si", 0.875, 0.375, 0.293], ["Si", 0.625, 0.625, 0.293], ["Si", 0.875, 0.875, 0.293], ["Si", 0.0, 0.0, 0.2511], ["Si", 0.25, 0.25, 0.2511], ["Si", 0.0, 0.5, 0.2511], ["Si", 0.25, 0.75, 0.2511], ["Si", 0.5, 0.0, 0.2511], ["Si", 0.75, 0.25, 0.2511], ["Si", 0.5, 0.5, 0.2511], ["Si", 0.75, 0.75, 0.2511], ["Si", 0.125, 0.375, 0.2093], ["Si", 0.375, 0.125, 0.2093], ["Si", 0.125, 0.875, 0.2093], ["Si", 0.375, 0.625, 0.2093], ["Si", 0.625, 0.375, 0.2093], ["Si", 0.875, 0.125, 0.2093], ["Si", 0.625, 0.875, 0.2093], ["Si", 0.875, 0.625, 0.2093], ["Si", 0.0, 0.25, 0.1674], ["Si", 0.25, 0.0, 0.1674], ["Si", 0.0, 0.75, 0.1674], ["Si", 0.25, 0.5, 0.1674], ["Si", 0.5, 0.25, 0.1674], ["Si", 0.75, 0.0, 0.1674], ["Si", 0.5, 0.75, 0.1674], ["Si", 0.75, 0.5, 0.1674], ["Si", 0.125, 0.125, 0.1256], ["Si", 0.375, 0.375, 0.1256], ["Si", 0.125, 0.625, 0.1256], ["Si", 0.375, 0.875, 0.1256], ["Si", 0.625, 0.125, 0.1256], ["Si", 0.875, 0.375, 0.1256], ["Si", 0.625, 0.625, 0.1256], ["Si", 0.875, 0.875, 0.1256], ["Si", 0.0046, 0.9914, 0.0832], ["Si", 0.2518, 0.2501, 0.0814], ["Si", 0.0006, 0.4977, 0.0836], ["Si", 0.2541, 0.7499, 0.0828], ["Si", 0.4925, 0.0058, 0.0825], ["Si", 0.754, 0.2473, 0.0851], ["Si", 0.5001, 0.499, 0.0826], ["Si", 0.7521, 0.7534, 0.0844], ["Si", 0.1189, 0.3699, 0.0399], ["Si", 0.3759, 0.1314, 0.0352], ["Si", 0.1356, 0.8743, 0.0388], ["Si", 0.3794, 0.6291, 0.0394], ["Si", 0.6316, 0.3701, 0.0434], ["Si", 0.8717, 0.1141, 0.0445], ["Si", 0.6216, 0.8783, 0.0444], ["Si", 0.885, 0.6337, 0.043], ["Si", 0.0071, 0.2107, 0.0008], ["Si", 0.2329, 0.0186, 0.9933], ["Si", 0.0317, 0.7297, 0.997], ["Si", 0.2357, 0.515, 0.0019], ["Si", 0.5324, 0.2396, 0.996], ["Si", 0.727, 0.0154, 0.0017], ["Si", 0.532, 0.737, 0.9991], ["Si", 0.7428, 0.5175, 0.0065], ["O", 0.1107, 0.1094, 0.9848], ["Zn", 0.5003, 0.2647, 0.5943], ["O", 0.2068, 0.479, 0.7497], ["O", 0.5228, 0.3141, 0.9532], ["O", 0.3786, 0.3747, 0.4308], ["O", 0.8093, 0.1248, 0.8892], ["O", 0.0308, 0.2135, 0.7768], ["O", 0.194, 0.2706, 0.8949], ["Zn", 0.7756, 0.1178, 0.8341], ["O", 0.3272, 0.4689, 0.6357], ["O", 0.9283, 0.4422, 0.8727], ["O", 0.8577, 0.3937, 0.431], ["Zn", 0.6912, 0.0618, 0.4818], ["O", 0.4802, 0.842, 0.6859], ["Zn", 0.4636, 0.9912, 0.5756], ["O", 0.6597, 0.6286, 0.8876], ["O", 0.057, 0.1437, 0.6491], ["Zn", 0.2187, 0.0378, 0.4686], ["O", 0.7769, 0.9486, 0.9605], ["Zn", 0.289, 0.436, 0.6968], ["Nd", 0.0005, 0.8773, 0.5103], ["Zn", 0.2622, 0.8104, 0.5298], ["O", 0.0441, 0.7316, 0.7384], ["Zn", 0.5106, 0.4503, 0.6526], ["O", 0.4853, 0.149, 0.743], ["Zn", 0.0952, 0.85, 0.697], ["O", 0.2591, 0.2097, 0.4648], ["Nd", 0.5384, 0.2543, 0.8135], ["Nd", 0.7366, 0.3076, 0.9219], ["Nd", 0.2529, 0.728, 0.8883], ["O", 0.4062, 0.5937, 0.8583], ["Zn", 0.2518, 0.3866, 0.5934], ["Zn", 0.5581, 0.6713, 0.4844], ["O", 0.3677, 0.8431, 0.5809], ["O", 0.3428, 0.3559, 0.8169], ["Nd", 0.754, 0.4842, 0.7143], ["O", 0.9609, 0.4795, 0.6903], ["Zn", 0.7618, 0.057, 0.5712], ["O", 0.1154, 0.7107, 0.5493], ["O", 0.5403, 0.5001, 0.4653], ["O", 0.6348, 0.6219, 0.9953], ["Zn", 0.4711, 0.6738, 0.6875], ["O", 0.8913, 0.9007, 0.7848], ["O", 0.5395, 0.7967, 0.9538], ["O", 0.7259, 0.6867, 0.4581], ["O", 0.0057, 0.9497, 0.5812], ["O", 0.277, 0.9734, 0.9488], ["Nd", 0.1864, 0.0875, 0.5854], ["O", 0.5534, 0.6178, 0.6335], ["O", 0.2844, 0.4477, 0.9613], ["Nd", 0.7597, 0.718, 0.9362], ["O", 0.8018, 0.749, 0.5997], ["O", 0.6451, 0.3602, 0.8633], ["Zn", 0.755, 0.8622, 0.8228], ["Nd", 0.4173, 0.6191, 0.5773], ["O", 0.388, 0.7305, 0.4856], ["O", 0.3554, 0.7753, 0.7711], ["Zn", 0.8053, 0.5319, 0.4739], ["O", 0.1281, 0.6154, 0.9843], ["O", 0.9032, 0.4893, 0.7777], ["O", 0.2988, 0.4596, 0.5395], ["Zn", 0.1901, 0.099, 0.6833], ["O", 0.1966, 0.9789, 0.5239], ["Nd", 0.0643, 0.4989, 0.5299], ["O", 0.535, 0.2684, 0.6516], ["Nd", 0.5047, 0.9151, 0.7697], ["O", 0.7503, 0.4192, 0.6423], ["O", 0.8482, 0.4816, 0.5259], ["O", 0.9215, 0.9027, 0.6742], ["O", 0.2985, 0.0392, 0.8058], ["O", 0.1895, 0.7989, 0.6515], ["O", 0.6342, 0.1268, 0.9826], ["Nd", 0.5848, 0.9863, 0.8993], ["O", 0.5977, 0.6817, 0.5425], ["O", 0.7138, 0.2256, 0.4641], ["Zn", 0.3462, 0.8759, 0.6469], ["Nd", 0.1594, 0.8617, 0.7924], ["Zn", 0.0562, 0.5558, 0.7311], ["Nd", 0.7367, 0.5306, 0.8307], ["Nd", 0.0165, 0.7336, 0.6143], ["O", 0.7609, 0.2024, 0.7848], ["O", 0.4574, 0.5157, 0.7088], ["O", 0.7732, 0.9639, 0.522], ["O", 0.2712, 0.2569, 0.6996], ["O", 0.9358, 0.2462, 0.9585], ["O", 0.7915, 0.2432, 0.7045], ["Zn", 0.8697, 0.771, 0.7446], ["Nd", 0.0978, 0.4806, 0.8261], ["O", 0.3425, 0.9186, 0.4371], ["O", 0.8039, 0.4878, 0.9616], ["O", 0.1332, 0.0001, 0.729], ["O", 0.1824, 0.5275, 0.8895], ["O", 0.4298, 0.866, 0.8734], ["Zn", 0.4248, 0.1664, 0.6854], ["Nd", 0.953, 0.9759, 0.9123], ["O", 0.3307, 0.0564, 0.6461], ["O", 0.5434, 0.4105, 0.5646], ["O", 0.8778, 0.8683, 0.4347], ["O", 0.6993, 0.9832, 0.7206], ["Nd", 0.7386, 0.5389, 0.5825], ["O", 0.1187, 0.2935, 0.5781], ["Zn", 0.5308, 0.7212, 0.8592], ["O", 0.6315, 0.0111, 0.8264], ["Nd", 0.4, 0.5649, 0.7845], ["O", 0.6254, 0.9577, 0.595], ["O", 0.7986, 0.861, 0.8816], ["O", 0.9819, 0.5266, 0.5961], ["Nd", 0.0594, 0.4128, 0.9293], ["O", 0.626, 0.7447, 0.8068], ["O", 0.4705, 0.1601, 0.8802], ["Nd", 0.9711, 0.3472, 0.6368], ["Zn", 0.8943, 0.3163, 0.7781], ["Zn", 0.7132, 0.2433, 0.6501], ["O", 0.0409, 0.0247, 0.4567], ["Zn", 0.6577, 0.1543, 0.7312], ["Nd", 0.3762, 0.3949, 0.8968], ["Zn", 0.9377, 0.0247, 0.6307], ["O", 0.8195, 0.159, 0.612], ["O", 0.9816, 0.7805, 0.953], ["O", 0.7507, 0.6948, 0.712], ["Nd", 0.4354, 0.3284, 0.5056], ["Nd", 0.9119, 0.0614, 0.7335], ["Nd", 0.2388, 0.2136, 0.7699], ["Zn", 0.6911, 0.8237, 0.5587], ["O", 0.1677, 0.783, 0.4688], ["Nd", 0.697, 0.848, 0.6632], ["O", 0.1219, 0.9143, 0.8692], ["O", 0.411, 0.1554, 0.5604], ["Nd", 0.2747, 0.0731, 0.879], ["O", 0.0063, 0.5486, 0.4603], ["O", 0.5258, 0.0456, 0.4652], ["O", 0.1651, 0.6738, 0.8244], ["O", 0.6028, 0.4505, 0.7822]]}, "structure_after_r2scan": {"lattice_angstrom": [[10.88, 0.0, 0.0], [0.0, 10.88, 0.0], [0.0, 0.0, 32.491]], "sites_fractional": [["Si", 0.9893, 0.9679, 0.4134], ["Si", 0.2804, 0.2648, 0.4191], ["Si", 0.9834, 0.4868, 0.4174], ["Si", 0.3129, 0.7697, 0.4493], ["Si", 0.481, 0.9918, 0.4218], ["Si", 0.7744, 0.2698, 0.4199], ["Si", 0.4905, 0.4779, 0.4196], ["Si", 0.78, 0.7647, 0.4175], ["Si", 0.128, 0.3712, 0.3802], ["Si", 0.3776, 0.123, 0.3753], ["Si", 0.1369, 0.8542, 0.3771], ["Si", 0.3742, 0.6399, 0.3885], ["Si", 0.6279, 0.3707, 0.3768], ["Si", 0.8793, 0.1241, 0.3782], ["Si", 0.6235, 0.8743, 0.3811], ["Si", 0.8834, 0.628, 0.3736], ["Si", 0.003, 0.2494, 0.3355], ["Si", 0.2441, 0.9961, 0.3353], ["Si", 0.0051, 0.7549, 0.3327], ["Si", 0.2525, 0.5078, 0.3397], ["Si", 0.5015, 0.2498, 0.3341], ["Si", 0.7476, 0.0016, 0.3366], ["Si", 0.4983, 0.749, 0.3382], ["Si", 0.7498, 0.5013, 0.3348], ["Si", 0.125, 0.125, 0.293], ["Si", 0.375, 0.375, 0.293], ["Si", 0.125, 0.625, 0.293], ["Si", 0.375, 0.875, 0.293], ["Si", 0.625, 0.125, 0.293], ["Si", 0.875, 0.375, 0.293], ["Si", 0.625, 0.625, 0.293], ["Si", 0.875, 0.875, 0.293], ["Si", 0.0, 0.0, 0.2511], ["Si", 0.25, 0.25, 0.2511], ["Si", 0.0, 0.5, 0.2511], ["Si", 0.25, 0.75, 0.2511], ["Si", 0.5, 0.0, 0.2511], ["Si", 0.75, 0.25, 0.2511], ["Si", 0.5, 0.5, 0.2511], ["Si", 0.75, 0.75, 0.2511], ["Si", 0.125, 0.375, 0.2093], ["Si", 0.375, 0.125, 0.2093], ["Si", 0.125, 0.875, 0.2093], ["Si", 0.375, 0.625, 0.2093], ["Si", 0.625, 0.375, 0.2093], ["Si", 0.875, 0.125, 0.2093], ["Si", 0.625, 0.875, 0.2093], ["Si", 0.875, 0.625, 0.2093], ["Si", 0.0, 0.25, 0.1674], ["Si", 0.25, 0.0, 0.1674], ["Si", 0.0, 0.75, 0.1674], ["Si", 0.25, 0.5, 0.1674], ["Si", 0.5, 0.25, 0.1674], ["Si", 0.75, 0.0, 0.1674], ["Si", 0.5, 0.75, 0.1674], ["Si", 0.75, 0.5, 0.1674], ["Si", 0.125, 0.125, 0.1256], ["Si", 0.375, 0.375, 0.1256], ["Si", 0.125, 0.625, 0.1256], ["Si", 0.375, 0.875, 0.1256], ["Si", 0.625, 0.125, 0.1256], ["Si", 0.875, 0.375, 0.1256], ["Si", 0.625, 0.625, 0.1256], ["Si", 0.875, 0.875, 0.1256], ["Si", 0.0039, 0.9907, 0.0832], ["Si", 0.2528, 0.2494, 0.0812], ["Si", 0.0018, 0.4966, 0.0833], ["Si", 0.2536, 0.7489, 0.0813], ["Si", 0.4935, 0.0045, 0.0825], ["Si", 0.7532, 0.2468, 0.0848], ["Si", 0.499, 0.4998, 0.0817], ["Si", 0.754, 0.7508, 0.0835], ["Si", 0.1207, 0.3701, 0.0395], ["Si", 0.3732, 0.1257, 0.0347], ["Si", 0.1287, 0.8709, 0.0374], ["Si", 0.3768, 0.6258, 0.0362], ["Si", 0.6278, 0.3664, 0.0426], ["Si", 0.8705, 0.112, 0.0443], ["Si", 0.6227, 0.8779, 0.0441], ["Si", 0.8829, 0.6256, 0.0412], ["Si", 0.0049, 0.2161, 0.0025], ["Si", 0.2238, 0.0182, 0.9929], ["Si", 0.0281, 0.7215, 0.995], ["Si", 0.2327, 0.5092, 0.9972], ["Si", 0.5297, 0.2325, 0.9958], ["Si", 0.7298, 0.0105, 0.0001], ["Si", 0.5338, 0.7386, 0.9981], ["Si", 0.7374, 0.5117, 0.0041], ["O", 0.1076, 0.1167, 0.9837], ["Zn", 0.4872, 0.2803, 0.5961], ["O", 0.2212, 0.473, 0.7495], ["O", 0.5189, 0.3043, 0.9522], ["O", 0.3808, 0.3751, 0.4322], ["O", 0.8227, 0.1169, 0.8917], ["O", 0.045, 0.2071, 0.7752], ["O", 0.2133, 0.2317, 0.8912], ["Zn", 0.7917, 0.1035, 0.8364], ["O", 0.3418, 0.4584, 0.6373], ["O", 0.941, 0.4148, 0.8675], ["O", 0.8595, 0.3968, 0.4302], ["Zn", 0.7006, 0.0593, 0.4823], ["O", 0.477, 0.8398, 0.6865], ["Zn", 0.4493, 0.0056, 0.5843], ["O", 0.6805, 0.6297, 0.8804], ["O", 0.0624, 0.1574, 0.6476], ["Zn", 0.226, 0.0364, 0.4696], ["O", 0.7765, 0.9417, 0.9587], ["Zn", 0.3063, 0.4228, 0.6972], ["Nd", 0.9983, 0.8949, 0.5116], ["Zn", 0.2535, 0.82, 0.5328], ["O", 0.0507, 0.723, 0.7368], ["Zn", 0.5359, 0.4521, 0.6526], ["O", 0.492, 0.1323, 0.7444], ["Zn", 0.0982, 0.8459, 0.6962], ["O", 0.2645, 0.2107, 0.4662], ["Nd", 0.554, 0.2283, 0.8151], ["Nd", 0.7345, 0.2876, 0.9272], ["Nd", 0.257, 0.6943, 0.8821], ["O", 0.4189, 0.576, 0.8554], ["Zn", 0.246, 0.4006, 0.5953], ["Zn", 0.5708, 0.6675, 0.4853], ["O", 0.3674, 0.8399, 0.5805], ["O", 0.364, 0.3324, 0.8137], ["Nd", 0.7562, 0.479, 0.7203], ["O", 0.9653, 0.4605, 0.6939], ["Zn", 0.7609, 0.0612, 0.5742], ["O", 0.0873, 0.7255, 0.5485], ["O", 0.544, 0.4932, 0.4673], ["O", 0.6352, 0.6232, 0.9946], ["Zn", 0.4712, 0.6701, 0.688], ["O", 0.9002, 0.8901, 0.7836], ["O", 0.5501, 0.7955, 0.952], ["O", 0.7321, 0.6851, 0.458], ["O", 0.0016, 0.9655, 0.5821], ["O", 0.2654, 0.9693, 0.9484], ["Nd", 0.1777, 0.1101, 0.5848], ["O", 0.553, 0.6286, 0.6328], ["O", 0.2766, 0.439, 0.9561], ["Nd", 0.757, 0.709, 0.9358], ["O", 0.7929, 0.7601, 0.6032], ["O", 0.6435, 0.3419, 0.8672], ["Zn", 0.7565, 0.851, 0.8201], ["Nd", 0.4265, 0.6255, 0.5761], ["O", 0.4062, 0.729, 0.4874], ["O", 0.354, 0.7527, 0.7727], ["Zn", 0.8072, 0.5265, 0.4746], ["O", 0.1298, 0.6146, 0.9806], ["O", 0.9014, 0.4781, 0.7785], ["O", 0.2875, 0.4774, 0.5413], ["Zn", 0.1891, 0.1005, 0.6827], ["O", 0.1901, 0.9908, 0.5263], ["Nd", 0.0529, 0.5151, 0.5342], ["O", 0.5344, 0.2563, 0.6516], ["Nd", 0.4966, 0.9034, 0.7719], ["O", 0.7302, 0.4246, 0.6466], ["O", 0.8408, 0.495, 0.529], ["O", 0.9245, 0.9066, 0.6735], ["O", 0.3122, 0.0143, 0.8032], ["O", 0.1854, 0.7865, 0.6503], ["O", 0.6383, 0.1247, 0.9809], ["Nd", 0.598, 0.9694, 0.898], ["O", 0.6064, 0.6834, 0.544], ["O", 0.7369, 0.2191, 0.4646], ["Zn", 0.3405, 0.8673, 0.6466], ["Nd", 0.1638, 0.8456, 0.7911], ["Zn", 0.0744, 0.5502, 0.7265], ["Nd", 0.7532, 0.4924, 0.8355], ["Nd", 0.0062, 0.752, 0.6133], ["O", 0.7749, 0.1854, 0.7863], ["O", 0.4755, 0.51, 0.7089], ["O", 0.7773, 0.9656, 0.525], ["O", 0.2835, 0.2436, 0.7026], ["O", 0.9314, 0.262, 0.9617], ["O", 0.797, 0.2381, 0.707], ["Zn", 0.8752, 0.7611, 0.7434], ["Nd", 0.0993, 0.4678, 0.8195], ["O", 0.3523, 0.9185, 0.4385], ["O", 0.783, 0.4842, 0.957], ["O", 0.1357, 0.9945, 0.728], ["O", 0.1983, 0.4909, 0.8809], ["O", 0.4339, 0.8505, 0.8732], ["Zn", 0.4316, 0.1523, 0.6859], ["Nd", 0.9571, 0.952, 0.9092], ["O", 0.3281, 0.05, 0.6419], ["O", 0.5372, 0.4215, 0.5653], ["O", 0.8818, 0.8698, 0.4353], ["O", 0.7093, 0.9756, 0.7205], ["Nd", 0.7386, 0.5535, 0.5865], ["O", 0.107, 0.3156, 0.5785], ["Zn", 0.5398, 0.7096, 0.8555], ["O", 0.6378, 0.0065, 0.826], ["Nd", 0.4202, 0.5418, 0.7834], ["O", 0.6183, 0.9687, 0.5969], ["O", 0.7971, 0.857, 0.8797], ["O", 0.9658, 0.5408, 0.6009], ["Nd", 0.0801, 0.3644, 0.9197], ["O", 0.6209, 0.7472, 0.8014], ["O", 0.4805, 0.1408, 0.8799], ["Nd", 0.9586, 0.3518, 0.6367], ["Zn", 0.904, 0.3041, 0.7745], ["Zn", 0.7101, 0.2407, 0.6541], ["O", 0.0486, 0.0241, 0.4559], ["Zn", 0.6649, 0.1424, 0.7334], ["Nd", 0.3861, 0.3669, 0.8932], ["Zn", 0.9376, 0.0371, 0.6332], ["O", 0.8199, 0.1698, 0.6136], ["O", 0.9712, 0.7694, 0.9512], ["O", 0.7573, 0.6869, 0.7095], ["Nd", 0.4181, 0.3451, 0.5078], ["Nd", 0.9172, 0.0506, 0.7359], ["Nd", 0.2532, 0.194, 0.7712], ["Zn", 0.6823, 0.8338, 0.561], ["O", 0.1854, 0.7881, 0.4745], ["Nd", 0.6942, 0.8432, 0.6655], ["O", 0.128, 0.8946, 0.8664], ["O", 0.3935, 0.1708, 0.5627], ["Nd", 0.2914, 0.0356, 0.8784], ["O", 0.0116, 0.5407, 0.463], ["O", 0.5386, 0.0454, 0.4638], ["O", 0.15, 0.6624, 0.8241], ["O", 0.6209, 0.4341, 0.7817]]}, "definitions": "The barrier for holes is the channel's valence edge less the insulator's, and that for electrons is the insulator's conduction edge less the channel's. By our own rule, the glass's valence edge passes over one filled level for every 20 anions, which in oxides usually puts it 0.2 to 0.7 eV under the highest, and with nitrogen can put it further. Its conduction edge passes over up to as many empty levels that are spread over fewer than ten atoms.", "run_times": ["r²SCAN and HSE06 on the channel's crystal in our DFT code (8 atoms): 26 s on 16 vCPUs (Intel Xeon).", "melt, quench and vibrations of the glass with PET-MAD, 6 runs (108 atoms): 2,023 to 2,777 s each on 4 vCPUs (AMD EPYC).", "r²SCAN relaxation of the glass in our DFT code, 6 runs (108 atoms): 214 to 611 s each on 16 vCPUs (AMD EPYC, Intel Xeon).", "levels of the glass in our DFT code, once with HSE06 and twice with dielectric-dependent PBE0, 6 runs (108 atoms): 543 to 643 s each on 16 vCPUs (Intel Xeon).", "melt and quench of the insulator on the channel with PET-MAD, 10 runs (221 atoms): 904 to 1,437 s each on 16 vCPUs (AMD EPYC).", "r²SCAN relaxation of the stack in our DFT code, 10 runs (221 atoms): 202 to 456 s each on 16 vCPUs (AMD EPYC, Intel Xeon)."]}